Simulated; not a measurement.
{"formula": "Ba3As4P", "space_group": "Pnma", "property": "band gap", "method": {"name": "HSE06, without phonons or spin–orbit coupling", "program": "dft", "known_error": "In our tests HSE06 closed several narrow gaps, of up to 0.3 eV, and an optical one of 0.75 eV. A zero can also be false where the real crystal has a lower symmetry."}, "structure": {"cell": {"a": 8.368, "b": 11.571, "c": 9.919}, "sites": [["Ba", "4c", 0.1339, 0.25, 0.0823], ["Ba", "8d", 0.0289, 0.5484, 0.3142], ["As", "4c", 0.0367, 0.25, 0.4171], ["As", "4c", 0.2118, 0.25, 0.77], ["As", "8d", 0.1332, 0.5396, 0.9781], ["P", "4c", 0.2625, 0.25, 0.5474]], "relaxed_in": "r²SCAN+rVV10", "starting_structure": "a calculated one from the Alexandria database"}, "values": {"band_gap_eV": 0.0}, "ground_state": {"method": "r²SCAN+rVV10", "program": "dft", "energy_above_hull_meV_per_atom": 92, "band_gap_eV": 0.0, "magnetic_order": "none"}, "run_times": {"this_property": ["HSE06 single point with band energies (32 atoms, 8 k-points, bands at 8 k-points): 85 s on 32 vCPUs (Intel Xeon)."]}}